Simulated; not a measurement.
{"formula": "ScInCrF6", "space_group": "C2", "property": "effective masses", "method": {"name": "r²SCAN+U without spin–orbit coupling or phonons, as the bare bands' conductivity masses, averaged over each edge's carriers at 300 K", "program": "The DFT code and BoltzTraP2 26.3.1"}, "notes": ["A carrier's mass is the harmonic mean over directions.", "The distance to the next band is the least at one k-point, among the states within 0.1 eV of the edge.", "A density-of-states mass is that of one band with both spins which would hold as many carriers.", "Spin–orbit coupling on its heavy atoms can change the masses markedly.", "The moments are held in their order, which a real crystal may have lost at 300 K. Another order, even of nearly the same energy, can halve or double a heavy mass.", "Values are capped at 50 mₑ. A heavier mass is only rough, and the interpolation's noise can make it far too light.", "These masses can depend strongly on the U, and with the same U two codes differed by a quarter in one of our tests. Real carriers in such a crystal may hop as small polarons, which are left out.", "Coordinates of k are in the reciprocal axes of the conventional cell.", "The remaining notes are on the crystal's structure and ground state.", "In our tests on five chlorides and bromides, the gap in r²SCAN with a U was up to 1.5 eV too narrow. We have tested no fluoride, whose gap may be several eV too narrow.", "r²SCAN+U can choose the wrong magnetic order, or give one to a crystal that really has none."], "caution": "Some of these results are doubtful; see the notes after them.", "structure": {"cell": {"a": 5.813, "b": 9.477, "c": 5.778, "beta": 91.19}, "sites": [["Sc", "2a", 0, 0, 0], ["In", "2b", 0, 0.6815, 0.5], ["Cr", "2a", 0, 0.3354, 0], ["F", "4c", 0.1276, 0.1732, 0.1802], ["F", "4c", 0.1447, 0.8662, 0.2223], ["F", "4c", 0.1945, 0.4795, 0.1631]], "relaxed_in": "r²SCAN+U (U = 1 eV on Cr)", "starting_structure": "a calculated one from the Alexandria database"}, "values": {"electron_mass_mₑ": 8.6, "electron_masses_by_direction_mₑ": {"at 20° from [101]": 4.3, "at 21° from [10−1]": 15, "along b": 21}, "electron_density_of_states_mass_mₑ": 6.8, "effective_density_of_conduction_states_at_300_K_per_cm3": 4.5e+20, "conduction_bottom_at": "near k = (0.42, 0, −0.19)", "distance_to_the_next_conduction_band_of_its_spin_eV": 0.45, "distance_to_the_conduction_bottom_of_the_other_spin_eV": 0.49, "hole_mass_mₑ": 35, "hole_masses_by_direction_mₑ": {"at 5° from [10−1]": 23, "along b": 35, "at 5° from [101]": "over 50"}, "hole_density_of_states_mass_mₑ": 15, "effective_density_of_valence_states_at_300_K_per_cm3": 1.5e+21, "valence_top_at": "near k = (0.31, 0, 0.4)", "distance_to_the_next_valence_band_of_its_spin_eV": 0.74, "distance_to_the_valence_top_of_the_other_spin_eV": 1.51}, "ground_state": {"method": "r²SCAN+U", "program": "dft", "energy_above_hull_meV_per_atom": 119, "magnetic_order": "ferromagnetic", "kind_of_order_is_decided_in_this_method": false}, "notes_on_the_results": {"notes": ["Holes, whose edge lies at a point near k = (0.31, 0, 0.4): 23.4 mₑ at 5° from [10−1], 34.9 along b and 73 at 5° from [101], with a harmonic mean of 35.3. Their density-of-states mass, that of one band with both spins which would hold as many carriers as all their valleys do, is 15.4 mₑ. At the edge's own wavevector, the next band of its spin lies 0.84 eV lower. Among the states within 0.1 eV of the edge, that vertical distance falls to about 0.74 eV. The other spin's edge lies about 1.51 eV lower.", "HSE06 puts the conduction bottom at zone-boundary point k = (0.5, 0.5, 0), so the electrons' masses may differ from these.", "The gap of these bands, 2.45 eV, is well under HSE06's, 4.11, but HSE06 can overstate the gaps of such compounds, so either may be the nearer.", "The remaining notes are on the crystal's structure and ground state.", "The magnetic order is undecided, since the lowest states are too close to rank with confidence."], "on_the_method": {"known_error": "We have no test on magnets or on bands as narrow as its electrons' and holes', whose masses depend strongly on the functional and the U, and whose real carriers often hop as small polarons."}}, "run_times": {"this_property": ["r²SCAN+U single point with band energies, 5 runs (9 atoms, 288 k-points, spin-polarised): from 17 s (bands at 2 k-points) to 46 s (bands at 320 k-points) on 16 vCPUs (AMD EPYC), summing to 2.5 min.", "BoltzTraP2, band interpolation and Boltzmann transport (9 atoms, 3 bands, 335 irreducible k-points): 3 s on 4 vCPUs (AMD EPYC).", "Together these used 40 vCPU-minutes."]}}